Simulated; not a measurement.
{"formula": "Mn2Co", "space_group": "Cmcm", "property": "relaxed structure and formation energy", "method": {"name": "r²SCAN", "program": "dft", "known_error": "On magnetic metals in our tests, it missed measured formation enthalpies by 0.08 eV per atom and volumes by 2% on average. Its competing phases and elements may have used any of our builds. Put on one zero, their energies agreed within 0.13 meV per atom in nine of ten, but about one magnetic run in fifty ended in another state."}, "notes": ["A learned potential took the relaxation's first steps, and DFT finished it. No distortion of lower symmetry was looked for, except any that an order of spins or orbitals brings, so the crystal may be unstable against one.", "The hull is built from a list of measured and predicted phases of these elements, in the same method. Most of those were relaxed by a learned potential and then loosely by DFT, which in a few left the potential's cell as it was.", "In our tests the cohesive energies of 22 transition metals missed by 0.4 eV per atom on average, and a compound carries its elements' errors in proportion.", "The states at the Fermi level are averaged over about 0.1 eV.", "A label such as Mn1 counts that element's sites, in the structure's order.", "The formation energy is relative to antiferromagnetic δ-Mn (lower in r²SCAN than its usual form) and ferromagnetic fcc Co (lower in r²SCAN than its usual form).", "r²SCAN puts the magnetic metals Cr, Fe and Co too low in energy beside many of their compounds, so one that has been made can seem unstable, most of all where that element is among its competing phases. In our tests, the formation energies of CoSb, Co₂P, Zr₂Co, HfCo₂, FeGe, FeSi and Cr₃Si lay about 0.1 to 0.2 eV per atom above measured ones, but those of Pt's alloys with Cr or Fe (CrPt₃, FePt, FePt₃ and Fe₃Pt) lay about as far below.", "r²SCAN can give a metal moments that are too large, or that the real one lacks, and can choose the wrong order.", "r²SCAN's large moments on Mn made several metals' volumes over 5% too large in our tests."], "caution": "Some of these results are doubtful; see the notes after them.", "values": {"formation_energy_eV_per_atom": -0.164, "energy_above_hull_meV_per_atom": 63, "cohesive_energy_eV_per_atom": 3.89, "band_gap_eV": 0.0, "states_at_fermi_level_per_eV_per_atom": 0.27, "unenhanced_sommerfeld_coefficient_mJ_per_K2_per_mol_of_atoms": 0.65, "density_g_per_cm3": 7.53, "volume_Å3_per_atom": 12.4, "magnetic_order": "antiferromagnetic", "kind_of_order_is_decided_in_this_method": true, "net_moment_μB_per_formula_unit": 0.0, "dimensions_of_bonding": 3, "is_polar": false, "nearest_neighbours_Å": {"Mn–Co": 2.49}, "neighbours": {"Mn1": "6 Co (2 at 2.49 and 4 at 2.54 Å) and 8 Mn at 2.57 to 2.98 Å", "Mn2": "4 Co (2 at 2.50 and 2 at 2.85 Å) and 10 Mn (6 at 2.54 to 2.57 and 4 at 2.95 to 2.98 Å)", "Co": "10 Mn (8 at 2.49 to 2.54 and 2 at 2.85 Å) and 4 Co (2 at 2.94 and 2 at 2.98 Å)"}, "lowest_mixture_of_other_formulas": [{"formula": "Mn5Co3", "space_group": "Cmmm", "share_of_atoms": 0.533, "formation_energy_eV_per_atom": -0.164, "structure_is_from": "Alexandria"}, {"formula": "Mn5Co2", "space_group": "R-3m", "share_of_atoms": 0.467, "formation_energy_eV_per_atom": -0.13, "structure_is_from": "Alexandria"}], "energy_above_that_mixture_meV_per_atom": -16}, "structure": {"cell": {"a": 2.982, "b": 12.168, "c": 4.101}, "sites": [["Mn", "4c", 0, 0.0771, 0.25], ["Mn", "4c", 0, 0.7488, 0.25], ["Co", "4c", 0, 0.4132, 0.25]], "relaxed_in": "r²SCAN", "before_relaxation": {"source": "a calculated one from the Alexandria database", "space_group": "Cmcm", "cell": {"a": 3.496, "b": 10.738, "c": 3.571}, "sites": [["Mn", "4c", 0, 0.0882, 0.25], ["Mn", "4c", 0, 0.7502, 0.25], ["Co", "4c", 0, 0.4148, 0.25]]}}, "notes_on_the_results": {"notes": ["The crystal's relaxation moved far from the starting structure.", "The crystal lies 63 meV per atom above another structure of this formula, one from our own calculations in space group I4/mmm. That structure has a formation energy of −0.227 eV per atom and 12.5 Å³ per atom, and is listed with 3 atoms in its primitive cell. On its own mesh of k-points, that structure's gap is zero in r²SCAN.", "Its electrons could fill whole bands, but these overlap the next by at least 0.71 eV."]}, "run_times": {"relaxation_and_ground_state": ["The learned potential PET-OMat, first guess at the structure, which DFT may not use (6 atoms): 10 s on 4 vCPUs (AMD EPYC).", "r²SCAN single point, 29 runs (6 atoms, spin-polarised): from 8 s (160 k-points) to 59 s (560 k-points, light settings) on 4 vCPUs (AMD EPYC), summing to 12 min.", "r²SCAN single point, 27 runs (12 atoms, spin-polarised): from 8 s (280 k-points, light settings) to 24 s (378 k-points, light settings) on 16 vCPUs (AMD EPYC), summing to 5.5 min.", "r²SCAN relaxation, 5 runs (spin-polarised): from 11 s (6 atoms, 450 k-points, 5 steps) to 65 s (12 atoms, 245 k-points, 18 steps) on 16 vCPUs (AMD EPYC), summing to 2.4 min.", "r²SCAN single point with band energies, 4 runs (12 atoms, 576 k-points, spin-polarised): from 17 s (bands at 25 k-points) to 32 s (bands at 412 k-points) on 16 vCPUs (AMD EPYC), summing to 1.8 min.", "Together these used 3.4 vCPU-hours."]}}